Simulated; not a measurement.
{"formula": "C28H20Br2HgN8O2", "space_group": "P-1", "property": "point defect", "of": {"defect": "S on O's site"}, "method": {"name": "r²SCAN+rVV10 supercell at one k-point, searched from several starting structures in PBEsol, corrected for its size, and set against HSE06's band edges", "program": "VASP 6.6.1, with our DFT code for the band edges and the permittivity, and pydefect 0.10.1 for the correction"}, "notes": ["Charges from +2 to −2 were calculated, in a supercell of 183 atoms whose images lie 11.4 Å apart. There, at one mean-value k-point, away from Γ, VASP relaxed 14 defect structures with PBEsol, and then, with r²SCAN+rVV10, the best at each charge that the defect held. A relaxation stops, often at its first step in the second functional, once it is predicted to gain under 4 meV more in the first or 8 meV in the second, and that gain is counted. One that runs out of steps may have up to 50 meV left. The size correction (after Kumagai and Oba) uses a static permittivity of 3.6 to 5.6 by axis.", "An electron that might trap itself beside it wasn't sought. Only the nearest neighbours are listed, so longer bonds may be left out.", "The remaining notes are on the crystal's structure and ground state.", "The gap in r²SCAN+rVV10 is typically 20 to 30% too narrow, by our tests."], "caution": "Some of these results are doubtful; see the notes after them.", "values": {"stable_charges": null, "transition_levels": null, "formation_energy_with_fermi_level_at_valence_band_top_eV": null, "formation_energy_with_fermi_level_in_mid_gap_eV": null}, "structure": {"cell": {"a": 3.8, "b": 12.009, "c": 14.173, "alpha": 99.27, "beta": 90.89, "gamma": 90.61}, "sites": [["Hg", "1a", 0, 0, 0], ["C", "2i", -0.0024, 0.8959, 0.6616], ["C", "2i", 0.0158, 0.5637, 0.8015], ["C", "2i", 0.0369, 0.4776, 0.7216], ["C", "2i", 0.0421, 0.3037, 0.5709], ["C", "2i", 0.0741, 0.0953, 0.2415], ["C", "2i", 0.1016, 0.6321, 0.2733], ["C", "2i", 0.1281, 0.2075, 0.4042], ["C", "2i", 0.1332, 0.458, 0.1156], ["C", "2i", 0.1922, 0.4943, 0.6354], ["C", "2i", 0.1998, 0.4078, 0.5597], ["C", "2i", 0.1856, 0.0793, 0.7841], ["C", "2i", 0.2459, 0.6524, 0.1865], ["C", "2i", 0.2612, 0.5671, 0.1095], ["C", "2i", 0.2711, 0.0676, 0.6877], ["O", "2i", 0.3143, 0.2773, 0.3738], ["N", "2i", 0.0174, 0.2131, 0.4955], ["N", "2i", 0.0203, 0.9971, 0.8191], ["N", "2i", 0.1011, 0.717, 0.3494], ["N", "2i", 0.177, 0.9758, 0.6264], ["H", "2i", 0.1246, 0.8547, 0.4912], ["H", "2i", 0.1226, 0.6467, 0.7965], ["H", "2i", 0.1495, 0.3911, 0.0546], ["H", "2i", 0.2079, 0.1627, 0.2131], ["H", "2i", 0.2536, 0.1546, 0.8344], ["H", "2i", 0.3055, 0.5762, 0.63], ["H", "2i", 0.3144, 0.4175, 0.4924], ["H", "2i", 0.3432, 0.7363, 0.1818], ["H", "2i", 0.3736, 0.5843, 0.0435], ["H", "2i", 0.4214, 0.1331, 0.661], ["Br", "2i", 0.5657, 0.1709, 0.0259]], "relaxed_in": "r²SCAN+rVV10", "starting_structure": "a measured one from the Crystallography Open Database"}, "ground_state": {"method": "r²SCAN+rVV10", "program": "our DFT code", "energy_above_hull_meV_per_atom": 231, "magnetic_order": "none"}, "notes_on_the_results": {"notes": ["The band edges are HSE06's, by our DFT code, 2.5 eV apart. Aligned by the mean electrostatic potential, HSE06's valence-band top lies 0.26 eV below r²SCAN+rVV10's, and its conduction-band bottom 0.41 eV above r²SCAN+rVV10's, whose gap is 1.83 eV with the supercell's settings. These values leave out spin–orbit coupling, which hardly changes the ground state's gap. Unless it is said below, a deep level stays put while those edges move, so its depth changes by that edge's shift.", "The defect's levels aren't settled, since at a charge of +2 a run didn't finish or didn't settle.", "The study goes on without counting those runs of the defect, so none of the numbers below is settled. That leaves no calculated state at a charge of +2, though one there may be stable. It may lie far lower, so any formation energy below may be far too high, and any charge beyond those that were calculated is a guess. The states that are counted give no level in the gap.", "At a charge of 0, it has 1 C at 1.65 Å, where O had 1 C at 1.23 Å, and lies 0.5 Å off the site.", "Formation energy, not settled: 0.71 eV with the Fermi level in mid-gap (0.71 eV at the valence-band top and 0.71 eV at the conduction-band bottom), with chemical potentials, counted from the elements at 0 K, of −0.48 eV for S and −2.56 eV for O, in equilibrium with elemental C, elemental Hg, solid NH₃ from the Materials Project, solid C₃H₆N₆, solid NH₄CH₂O₂N from the Materials Project and solid HgS from the Materials Project. By these energies the crystal can't form from Br₂, H₂, N₂ and O₂ at 1000 K and 1 bar (−1.08 eV for Br, −0.71 eV for H, −1.03 eV for N and −1.10 eV for O), so, of the growths that its competing phases allow, the one that needs the least of those gases is taken, whether or not it is the best. These energies put the crystal 231 meV per atom above its competing phases of other formulas, so it is taken as level with them, which narrows the chemical potentials' range or fixes them.", "At a charge of +2 at least one starting structure didn't settle, or rearranged the whole cell, and is left out.", "The remaining notes are on the crystal's structure and ground state.", "The crystal's relaxation moved far from the starting structure.", "Its volume ends 7% smaller than in the measured structure from which it began. The calculation leaves out thermal and zero-point expansion."], "on_the_method": {"known_error": "This sort of defect wasn't checked systematically, but donors' levels deeper than 0.1 eV were 0.4 eV from measured ones on average, and anion vacancies' 0.6 eV; formation energies were 0.5 eV off for Schottky and Frenkel pairs, nearly all in halides, and a like calculation of neutral oxygen vacancies was 0.8 eV off."}}, "run_times": {"this_property": ["Our DFT code, r²SCAN single point, 2 runs (61 atoms): 10 s (16 k-points) and 21 s (72 k-points) on 16 vCPUs.", "Our DFT code, r²SCAN single point with band energies, 3 runs (61 atoms): from 17 s (16 k-points, bands at 30 k-points) to 30 s (16 k-points, bands at 71 k-points) on 16 vCPUs, summing to 73 s.", "Our DFT code, HSE06 single point with band energies (61 atoms, 20 k-points, bands at 2 k-points): 9.7 min on 32 vCPUs (Intel Xeon).", "Our DFT code, r²SCAN DFPT Γ-point phonons, permittivity and Born charges with their ground state (61 atoms, 24 k-points, further k-points of its own for the field's response): 3.3 min on 16 vCPUs (AMD EPYC).", "Our DFT code, r²SCAN DFPT Γ-point phonons with their ground state (61 atoms, 108 k-points): 51 min on 16 vCPUs (Intel Xeon).", "pydefect, finite-size charge corrections, 11 runs: 2 to 4 s each on 4 vCPUs (AMD EPYC), summing to 24 s.", "Its runs, timed or not, include those on the perfect crystal, and any on an element, but not those behind its hull of competing phases."]}}